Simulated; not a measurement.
{"formula": "ZrFe4Ge6", "space_group": "I-42m", "property": "Bader charges", "method": {"name": "r²SCAN, with Bader's analysis of the density", "program": "our DFT code", "known_error": "In our tests on over 100 crystals, our DFT code's and VASP's mean charges of an element differed by 0.01 e in the median, and by about 0.3 e at most, in perchlorates, where our DFT code's match a calculation with all the electrons."}, "notes": ["A Bader charge is not an oxidation state: in a salt it's usually smaller, and in an alloy it also counts how the atoms share the space.", "Our own script averages the atoms' charges, and gives any maximum of the density on a bond between two like atoms of a non-metal or metalloid to those atoms.", "Electrons between the atoms, as in an electride, count as an atom's unless the density has a maximum there.", "The remaining notes are on the crystal's structure and ground state.", "r²SCAN puts the magnetic metals Cr, Fe and Co too low in energy beside many of their compounds, so one that has been made can seem unstable, most of all where that element is among its competing phases.", "r²SCAN can give a metal moments that are too large, or that the real one lacks, and can choose the wrong order."], "caution": "The crystal's structure or ground state is in some doubt; see the notes after the results.", "structure": {"cell": {"a": 6.119, "c": 8.693}, "sites": [["Zr", "2a", 0, 0, 0], ["Fe", "8i", 0.1718, 0.1718, 0.4199], ["Ge", "4c", 0, 0.5, 0], ["Ge", "8i", 0.1779, 0.1779, 0.706]], "relaxed_in": "r²SCAN", "starting_structure": "a calculated one from the Alexandria database"}, "values": {"mean_charges_e": {"Zr": 1.65, "Fe": -0.22, "Ge": -0.13}, "mean_basin_volumes_Å3": {"Zr": 14.7, "Fe": 11.9, "Ge": 16.7}}, "ground_state": {"method": "r²SCAN", "program": "our DFT code", "energy_above_hull_meV_per_atom": 160, "magnetic_order": "antiferromagnetic"}, "notes_on_the_results": {"notes": ["The remaining notes are on the crystal's structure and ground state.", "In its magnetic order, a distortion shifts atoms by up to 0.02 Å, which is averaged out in the structure that is given."]}, "run_times": {"this_property": ["Our DFT code, r²SCAN single point with Bader charges (11 atoms, 8×8×8 k-mesh, spin-polarised): 2.3 min on 16 vCPUs (AMD EPYC)."]}}